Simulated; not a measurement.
{"formula": "Li2TlTmCl6", "space_group": "R-3", "property": "band gap", "method": {"name": "HSE06, without phonons or spin–orbit coupling, but for the values that name the coupling", "program": "Our DFT code (and our DFT code for the ground state's spin–orbit coupling)", "known_error": "In our tests on ten halides of Tl or Pb, HSE06 without spin–orbit coupling missed the measured gap by 0.3 eV on average, either way."}, "notes": ["Real 4f levels can lie within the gap, and absorb light below it.", "In our tests on five halides of Tl or Pb, HSE06's gap with the coupling was 0.4 to 1.0 eV narrower than the measured one.", "Coordinates of k are in the reciprocal axes of the conventional cell.", "The remaining notes are on the crystal's structure and ground state.", "Tm is calculated as trivalent, with its 4f electrons held in the core, so their moment and levels are left out. Its PAW file is pslibrary's, regenerated with an added f projector that was set by agreement with VASP.", "Tm's empty 4f level may really lie below the conduction band, and narrow the gap."], "values": {"band_gap_eV": 5.59, "gap_type": "indirect", "valence_top_at": "zone-boundary point k = (0, 0, 1.5)", "conduction_bottom_at": "zone-boundary point k = (0.5, 0, 0.5)", "least_direct_gap_eV": 5.87, "least_direct_gap_at": "zone-boundary point k = (0.5, 0, 0.5)", "band_gap_with_spin_orbit_eV": 5.14, "least_direct_gap_with_spin_orbit_eV": 5.43}, "structure": {"cell": {"a": 6.455, "c": 22.59}, "sites": [["Li", "6c", 0, 0, 0.1708], ["Tl", "3a", 0, 0, 0], ["Tm", "3b", 0, 0, 0.5], ["Cl", "18f", -0.0006, 0.3306, 0.2297]], "relaxed_in": "r²SCAN+rVV10", "starting_structure": "a calculated one from the Alexandria database"}, "ground_state": {"method": "r²SCAN+rVV10", "program": "Our DFT code, and our DFT code for spin–orbit coupling", "energy_above_hull_meV_per_atom": 27, "band_gap_eV": 4.93, "band_gap_with_spin_orbit_eV": 4.48, "magnetic_order_without_4f_moments": "none"}, "notes_on_the_results": {"notes": ["The gap with spin–orbit coupling is HSE06's, less the 0.45 eV that the coupling takes from the gap in r²SCAN+rVV10 on this structure. That is only an estimate. The least direct gap with it is estimated in the same way. HSE06 itself wasn't run with the coupling, which the build that ran it can't add with 4f electrons in the core.", "The remaining notes are on the crystal's structure and ground state.", "The earlier builds can't add it with PAW files that hold 4f electrons in the core. The two runs' gaps are 4.46 eV with the coupling and 4.91 eV without it, and the gap that is given adds that change to the ground state's own."]}, "run_times": {"this_property": ["Our DFT code, HSE06 single point with band energies (10 atoms, 25 k-points, bands at 3 k-points): 49 s on 16 vCPUs (Intel Xeon)."]}}